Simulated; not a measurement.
{"formula": "NiMnTeO6", "space_group": "P4_2nm", "property": "magnetic ordering temperature, exchange couplings and magnons", "method": {"name": "r²SCAN+U (U = 2.4 eV on Ni and 1.7 eV on Mn) fit to collinear orders' energies, with a classical Monte Carlo", "program": "The DFT code and UppASD 6.0.2", "known_error": "On oxides and fluorides with a U it was mostly too low, and came within a quarter of the measured ordering temperature for 7 of 9 in our first test but only 1 of 11 in a second, where it gave 0.1 to 2 times the measured one, and it was far too high for a ferromagnetic iodide."}, "notes": ["The couplings are from the energies of collinear orders, with the relaxed crystal held. 22 runs were made, in cells of up to 36 atoms. The k-meshes have 60 to 100 points.", "The Curie–Weiss temperature is much rougher than an ordering temperature, and can have the wrong sign where couplings compete.", "A coupling's neighbours are the number of such pairs that an atom of its first site has, on average.", "With a U the couplings and magnons may still be too strong. Classical spins order too low, which can hide that in the temperature.", "The values leave out spin–orbit coupling.", "The remaining notes are on the crystal's structure and ground state.", "In our tests on oxides, the gap in r²SCAN with a U missed measured ones by 0.5 eV on average, and was about as often too wide as too narrow.", "r²SCAN+U can choose the wrong magnetic order, or give one to a crystal that really has none."], "structure": {"cell": {"a": 4.544, "c": 8.961}, "sites": [["Ni", "2a", 0, 0, 0], ["Mn", "2a", 0, 0, 0.3309], ["Te", "2a", 0, 0, 0.6673], ["O", "4c", 0.1871, 0.1871, 0.4976], ["O", "4c", 0.1989, 0.1989, 0.1727], ["O", "4c", 0.201, 0.201, 0.8269]], "relaxed_in": "r²SCAN+U (U = 2.4 eV on Ni and 1.7 eV on Mn)", "starting_structure": "a calculated one from the Alexandria database"}, "values": {"curie_temperature_K": 108, "mean_field_temperature_K": 153, "curie_weiss_temperature_K": 150, "model_keeps_the_order": true, "magnon_bandwidth_meV": 63, "spin_wave_stiffness_meV_Å2": 72, "exchange_stiffness_pJ_per_m": 1.5, "mean_spins_with_what_they_induce_μB": {"Ni": 2.0, "Mn": 3.0}, "chief_couplings": [{"pair": "Ni–Mn", "distance_Å": 2.97, "neighbours": 1, "J_meV": 2.8}, {"pair": "Ni–Mn", "distance_Å": 3.55, "neighbours": 2, "J_meV": 10.8}, {"pair": "Ni–Mn", "distance_Å": 3.55, "neighbours": 2, "J_meV": 3.9}, {"pair": "Ni–Mn", "distance_Å": 5.43, "neighbours": 4, "J_meV": 0.9}, {"pair": "Ni–Mn", "distance_Å": 6.0, "neighbours": 1, "J_meV": 2.1}, {"pair": "Ni–Ni", "distance_Å": 4.54, "neighbours": 4, "J_meV": -0.21}, {"pair": "Ni–Ni", "distance_Å": 5.51, "neighbours": 4, "J_meV": -0.6}, {"pair": "Ni–Ni", "distance_Å": 5.51, "neighbours": 4, "J_meV": -0.3}, {"pair": "Ni–Ni", "distance_Å": 6.43, "neighbours": 2, "J_meV": -1.6}, {"pair": "Mn–Mn", "distance_Å": 4.54, "neighbours": 4, "J_meV": -0.09}, {"pair": "Mn–Mn", "distance_Å": 5.51, "neighbours": 8, "J_meV": 1.3}, {"pair": "Mn–Mn", "distance_Å": 6.43, "neighbours": 2, "J_meV": -0.36}]}, "ground_state": {"method": "r²SCAN+U", "program": "dft", "energy_above_hull_meV_per_atom": 0, "magnetic_order": "ferromagnetic"}, "notes_on_the_results": {"notes": ["They are fitted to E = −Σ J e·e over pairs of unit vectors, so a positive J favours parallel spins. There are 14 couplings, out to 7.1 Å, which take in those of longer bonds. Of the couplings, 1 is too small to tell from none, and taken as none. The fit has no separate term for 2 bonds within that reach. The fit misses the energies by 0.09 meV per spin, where those energies span 38 meV per spin.", "All of one atom's couplings add up to: Ni +30.2, Mn +46.9 meV.", "In the model this order is stable against every small turn, so no spiral, canting or other order lies lower.", "The magnons are from linear spin-wave theory without anisotropy. Their stiffness is the geometric mean of three principal values that run from 63 to 91 meV Å².", "With the same couplings, quantum spins that all had one S would have mean-field and Curie–Weiss temperatures (S + 1)/S times as large as these classical ones. But the model's moments differ in size, and if the real spins do too, no such factor holds."]}, "run_times": {"this_property": ["r²SCAN+U single point, 5 runs (18 atoms, 100 k-points, spin-polarised): 28 to 48 s each on 4 vCPUs (AMD EPYC), summing to 3.3 min.", "r²SCAN+U single point, 17 runs (36 atoms, spin-polarised): from 17 s (75 k-points) to 58 s (60 k-points) on 16 vCPUs (AMD EPYC), summing to 8.3 min.", "UppASD, classical Heisenberg Monte Carlo temperature scan with the model's ground state and spin waves (4 spins and 48 couplings per cell, supercells of some thousands of spins): 25 s on 16 vCPUs (AMD EPYC).", "Together these used 2.6 vCPU-hours."]}}